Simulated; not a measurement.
{"series": "The coherent twin boundary on (1 1 1) in zinc-blende AlAs, by biaxial strain", "what_changes": "the biaxial strain", "about": "These values are gathered from the members' own records, and the series may have further members that aren't given here. A pair of members is compared in the methods that have both. The methods disagree on it if two put it in opposite orders, each by more than any stated margin, and it's otherwise too close to tell if one is within that margin. Signs are counted likewise. A percentage is null where the mean size is within the margin. Agreement between methods doesn't show that they're right.", "quantities": [{"quantity": "the fault's energy, in mJ/m²", "methods_and_checks": [{"for": ["−2% of biaxial strain", "+2% of biaxial strain"], "about": "r²SCAN relaxed a member in the DFT code, with plane waves and PAW, and any other functional is a single point on that structure, scaled to its own volume but for HSE06 and TASK. The strain lies in the fault's plane, and the crystal is free along the normal. Against measured intrinsic, I2 and single Shockley faults in 20 semiconductors, the median error was 10% (6 mJ/m²) in r²SCAN, 11% in HSE06, 18% in PBEsol and 29% in LDA. r²SCAN missed by a factor of 1.7 to 4.6 in ZnO, where it was low, and in GaN, InN, BeO, ZnS and ZnSe, where it was high. Other stackings' energies weren't checked. The effect of strain or of carriers hasn't been checked against measurements."}, {"for": ["none"], "about": "r²SCAN relaxed a member in the DFT code, with plane waves and PAW, and any other functional is a single point on that structure, scaled to its own volume but for HSE06 and TASK. Against measured intrinsic, I2 and single Shockley faults in 20 semiconductors, the median error was 10% (6 mJ/m²) in r²SCAN, 11% in HSE06, 18% in PBEsol and 29% in LDA. r²SCAN missed by a factor of 1.7 to 4.6 in ZnO, where it was low, and in GaN, InN, BeO, ZnS and ZnSe, where it was high. Other stackings' energies weren't checked."}], "members": [{"member": "−2% of biaxial strain", "r2SCAN": 6.8, "HSE06": 5.8, "PBEsol": 2.3, "LDA": 2.3}, {"member": "none", "r2SCAN": 12.0, "HSE06": 10.3, "PBEsol": 7.1, "LDA": 7.6}, {"member": "+2% of biaxial strain", "r2SCAN": 17.2, "HSE06": 14.8, "PBEsol": 12.1, "LDA": 13.0}], "agreement": {"margin": 2.0, "all methods": {"on_each_member's_sign": {"agree": 3, "disagree": 0}, "on_each_pair's_order": {"agree": 3, "disagree": 0}}, "HSE06 against r2SCAN": {"on_each_member's_sign": {"agree": 3, "disagree": 0}, "on_each_pair's_order": {"agree": 3, "disagree": 0}, "mean_difference": -1.7, "mean_absolute_difference_as_percent_of_the_mean_size": 14.2, "mean_absolute_difference_in_changes_between_members_as_percent_of_their_mean_size": 13.5}, "PBEsol against r2SCAN": {"on_each_member's_sign": {"agree": 3, "disagree": 0}, "on_each_pair's_order": {"agree": 3, "disagree": 0}, "mean_difference": -4.83, "mean_absolute_difference_as_percent_of_the_mean_size": 40.3, "mean_absolute_difference_in_changes_between_members_as_percent_of_their_mean_size": 5.8}, "LDA against r2SCAN": {"on_each_member's_sign": {"agree": 3, "disagree": 0}, "on_each_pair's_order": {"agree": 3, "disagree": 0}, "mean_difference": -4.37, "mean_absolute_difference_as_percent_of_the_mean_size": 36.4, "mean_absolute_difference_in_changes_between_members_as_percent_of_their_mean_size": 2.9}}}, {"quantity": "the narrowing of the gap in the repeated cell, in eV", "methods_and_checks": [{"for": ["−2% of biaxial strain", "+2% of biaxial strain"], "about": "Repeating the fault confines an edge that it doesn't bind, which lessens a narrowing or makes it negative. A lone fault has no such part. r²SCAN relaxed a member in the DFT code, with plane waves and PAW, and any other functional is a single point on that structure, scaled to its own volume but for HSE06 and TASK. Against 12 measured falls of an exciton's energy at stacking faults, HSE06's narrowing had a median error of 23% (0.03 eV). It was within 15% for six of seven faults in 4H-SiC and 78% too large for the (4,1) fault, and 31 to 52% too small in GaN, ZnO and GaAs. Other boundaries' levels weren't checked. Cells half as long again moved five narrowings by 0.02 eV (14%) on average, and more than doubled 3C-SiC's, which is polar. The effect of strain or of carriers hasn't been checked against measurements."}, {"for": ["none"], "about": "Repeating the fault confines an edge that it doesn't bind, which lessens a narrowing or makes it negative. A lone fault has no such part. r²SCAN relaxed a member in the DFT code, with plane waves and PAW, and any other functional is a single point on that structure, scaled to its own volume but for HSE06 and TASK. Against 12 measured falls of an exciton's energy at stacking faults, HSE06's narrowing had a median error of 23% (0.03 eV). It was within 15% for six of seven faults in 4H-SiC and 78% too large for the (4,1) fault, and 31 to 52% too small in GaN, ZnO and GaAs. Other boundaries' levels weren't checked. Cells half as long again moved five narrowings by 0.02 eV (14%) on average, and more than doubled 3C-SiC's, which is polar."}], "members": [{"member": "−2% of biaxial strain", "HSE06": -0.044, "r2SCAN": -0.045, "TASK": -0.049}, {"member": "none", "HSE06": -0.038, "r2SCAN": -0.037, "TASK": -0.042}, {"member": "+2% of biaxial strain", "HSE06": -0.044, "r2SCAN": -0.043, "TASK": -0.047}], "agreement": {"margin": 0.01, "all methods": {"on_each_member's_sign": {"agree": 3, "disagree": 0}, "on_each_pair's_order": {"agree": 0, "disagree": 0, "too_close_to_tell": 3}}, "r2SCAN against HSE06": {"on_each_member's_sign": {"agree": 3, "disagree": 0}, "on_each_pair's_order": {"agree": 0, "disagree": 0, "too_close_to_tell": 3}, "mean_difference": 0.000333, "mean_absolute_difference_as_percent_of_the_mean_size": 2.4, "mean_absolute_difference_in_changes_between_members_as_percent_of_their_mean_size": null}, "TASK against HSE06": {"on_each_member's_sign": {"agree": 3, "disagree": 0}, "on_each_pair's_order": {"agree": 0, "disagree": 0, "too_close_to_tell": 3}, "mean_difference": -0.004, "mean_absolute_difference_as_percent_of_the_mean_size": 9.5, "mean_absolute_difference_in_changes_between_members_as_percent_of_their_mean_size": null}}}]}